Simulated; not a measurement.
{"property": "core-level binding energies and their shifts (XPS)", "surface": "bare RuAl(110)", "species": "H2 (hydrogen), adsorbed whole. 2 of its H are each bonded to 1 Ru of the surface.", "structure_from": "r²SCAN+rVV10 in our DFT code relaxed it, after a search with a learned potential. It's the lowest structure found in which the adsorbate stays whole, and its reactions, which may lead lower, weren't searched for. In that functional it lies at -0.94 eV from the clean slab and the free adsorbate.", "series": ["Core levels after adsorption of light diatomic gases on bare RuAl(110), changing the molecule", "Core levels after adsorption of H2 on bare silicides and aluminides, changing the compound"], "slab": "The slab was cut from the bulk crystal, with 4 atomic layers. The lowest 2 are held at the bulk's places. Here its cell has 32 Ru, 32 Al and 2 H in all, on 1.00 nm², which makes 1.00 of the added species per nm².", "definition": "A binding energy is the energy that takes one electron out of that atom's core shell, with the other electrons relaxed and the nuclei held, as in the main line of an X-ray photoelectron spectrum (XPS). It counts from the Fermi level. For a shift from a gas, the clean face's work function is added. A shift is this line less the other, so that a positive one is a higher binding energy. Its initial-state part is the change in the depth of the shell's Kohn–Sham level without a hole, and its final-state part is the rest, which is negative where the hole is better screened. Satellites, multiplets and vibrations are left out.", "method": "Plane-wave PAW DFT in VASP 6.6.1, in r²SCAN, RPBE and PBEsol, all on that one structure, with a cutoff of 450 eV, real-space projectors, Gaussian smearing of 0.15 eV, a Γ-centred 3×3 mesh, and the Coulomb kernel cut off across the vacuum. The PAW files are Ru, Al_GW and H. Each energy is the difference of two self-consistent total energies, with and without the hole (ΔSCF). The hole is spherical and has no spin, and the rest of the core is frozen. The runs have no spin. The electron goes to the Fermi level. Our own classical correction, for a charge and its mirror image with the calculated dipole, takes out the repulsion of the hole's periodic images. Charges are Bader's, from critic2, and count the hole's own. They're only a rough guide to a shift, since a hole makes its atom's basin swell, and the border between two atoms of one element moves easily. So a species' gain of Bader electrons overstates what the hole draws from the slab, most of all where its atom is bonded to the surface. A bond here is a distance within about 0.4 Å of the sum of two covalent radii.", "scale": "The calculation gives only differences, so each functional is made to match one measured line of each element, which no shift depends on: Ru 3d5/2 at 280 eV from the Fermi level in ruthenium (as given by the X-Ray Data Booklet); Al 2p3/2 at 72.7 eV from the Fermi level in aluminium (as given by Preobrajenski et al., 2021).", "known_errors": "Our lab check was on faces of metals, clean and with atoms or small molecules. r²SCAN missed 19 measured shifts of the substrate's own top atoms by 0.07 eV on average, or 20% of their mean size (RPBE by 0.06 eV and PBEsol by 0.06 eV), and by 0.1 at most, and had the right sign in 15 of the 15 of 0.2 eV or more. It missed 34 binding energies by 0.20 eV on average, or 0.05% (RPBE by 0.26 eV and PBEsol by 0.27 eV), and by 0.7 at most. In a change of those from one species or surface to another it missed by 0.29 eV, or 23% of the changes' mean size. That met our own marks. It had no case like this one, with such a species on this sort of substrate, so these values' errors may be larger. The scale of Ru and Al is set in a metallic crystal, and carries over to other materials less well. On such scales r²SCAN's binding energies of gases were off from measurements by -0.1 to +0.1 eV for Sn, -1.2 to -0.3 eV for Ti, -1.1 to -0.3 eV for Cr, +0.3 to +0.4 eV for Fe and +0.2 to +0.9 eV for Co (at most 0.3%), and no other element was tested. A distance between such a line and another element's has that error too, and shifts between like compounds should be surer. On the molecules by which we chose the PAW files, r²SCAN's shifts differed on average from those of all-electron PySCF, whose whole core relaxes, by 0.34 eV for Ru (5%; 3 molecules; 0.07 eV in the final-state part alone) and 0.15 eV for Al (6%; 6 molecules; 0.09 eV in the final-state part alone). In tests on Al, Cu or Ru, a line moved by 0.02 eV on average and 0.07 at most with the holes twice as far apart, at the same coverage (6 holes, in PBEsol); by 0.01 eV on average and 0.02 at most with a finer k-mesh (6 holes, in PBEsol); by 0.04 eV on average and 0.14 at most with a cutoff of 600 eV and exact projectors (6 holes, in r²SCAN). At the top of a tall species the holes' distance moved one by 0.11 eV. No thicker slab of a metal was tested. No shift of a surface species from a free molecule was checked against measurements, and such a one also has the error of the face's vacuum level. The lines are for this coverage, and include the field of the species in the other cells. In three PBEsol tests outside metals, a quarter of the coverage moved a line by 0.14 to 0.37 eV, or 14 to 27% of the species' change to the vacuum level. A line also depends on its structure: bonds 0.02 Å shorter moved one molecule's Hf 4f by 0.22 eV.", "doubts_on_the_structure": ["It counts as whole, but has 1 H–H bond stretched by over 18%, and so has gone part of the way to a reaction."], "substrate": {"about": "Its own lines are of a hole in a supercell of 128 atoms of the bulk crystal, at the slab's calculated lattice. The scales' crystals have lattices of their own, so even a pure metal's line can differ a little from the one that sets its scale.", "binding_energy_eV": {"Ru 3d5/2": {"r²SCAN": 278.67, "RPBE": 278.71, "PBEsol": 278.68}, "Al 2p3/2": {"r²SCAN": 71.62, "RPBE": 71.71, "PBEsol": 71.67}}, "clean_face's_work_function_eV": {"r²SCAN": 4.75, "RPBE": 4.58, "PBEsol": 4.8}, "work_function_with_the_species_in_r²SCAN_eV": 4.63}, "lines": [{"line": "Ru 3d5/2", "atom": "Ru1", "which_is": "surface Ru bonded to 2 H, 6 Al and 4 Ru", "atoms_like_it_with_itself": 1, "bond_lengths_ang": {"H": [1.69, 1.69], "Al": [2.57, 2.57, 2.58, 2.58, 2.68, 2.68], "Ru": [3.0, 3.01, 3.05, 3.05]}, "height_over_the_clean_face's_outermost_heavy_atom_ang": 0.1, "binding_energy_eV": {"r²SCAN": 279.03, "RPBE": 279.05, "PBEsol": 279.0}, "shifts": [{"from": "the substrate's own line", "eV": {"r²SCAN": 0.37, "RPBE": 0.34, "PBEsol": 0.31}, "initial-state_part_in_r²SCAN_eV": 0.35, "final-state_part_in_r²SCAN_eV": 0.02}], "in_r²SCAN": {"bader_charge_without_and_with_the_hole_e": [-1.65, -1.55], "correction_for_the_hole's_images_already_included_eV": 0.0}}], "agreement_of_the_functionals": {"shifts_whose_sign_they_agree_on": 1, "shifts_whose_sign_they_disagree_on": 0, "their_mean_span": "0.05 eV, or 15% of the shifts' mean size"}, "clean_face's_top_atoms'_binding_energies_in_r²SCAN_eV": ["Ru bonded to 6 Al and 4 Ru, 0.0 Å deep: 278.53", "Ru bonded to 8 Al and 6 Ru, 2.1 Å deep: 278.81"], "structure": {"about": "In Å, with z along the outward normal. The atoms with lines are numbered, and the rest of the species and the slab's nearest atoms follow.", "cell_ang": [[11.907, 0.0, 0.0], [-5.954, 8.42, 0.0], [0.0, 0.0, 19.0]], "atoms": ["Ru1 0.00 0.00 0.00", "H 0.48 -0.02 1.61", "H -0.48 0.02 1.61", "Al -1.49 -2.10 -0.13", "Al 1.49 2.10 -0.13", "Al -1.48 2.10 -0.12", "Al 1.49 -2.10 -0.12", "Al -1.50 0.00 -2.22", "Al 1.50 0.00 -2.22", "Ru 3.00 0.00 -0.13", "Ru -3.00 0.00 -0.13", "Ru 0.00 2.10 -2.21", "Ru 0.00 -2.09 -2.21"]}, "run_times": ["the ground state of a slab in VASP, in PBEsol and then RPBE and then r²SCAN (66 atoms): 678 s on 16 vCPUs (AMD EPYC).", "a core hole of a slab in VASP, in PBEsol and then RPBE and then r²SCAN (66 atoms): 741 s on 16 vCPUs (Intel Xeon)."]}